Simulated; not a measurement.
{"formula": "NiPd3Cu6", "space_group": "P2_1/m", "property": "electric field gradients and quadrupole couplings", "method": {"name": "r²SCAN", "program": "our DFT code", "known_error": "In our tests on 74 crystals, 83 quadrupole couplings of various elements lay typically 10% from the measured ones, and within 25% four times in five, though small ones can be far off."}, "notes": ["The gradients are for atoms at rest. Vzz is the tensor's principal value of largest size. A coupling is the size of eQVzz/h, for the isotope's tabulated quadrupole moment Q (Stone, IAEA, INDC(NDS)-0833, 2021). A site's number counts its element's sites in the structure's order.", "The gradient at Ni is less sure than the known error says. In our repeats of gradients over 0.3 × 10²¹ V/m² that passed our other checks, our DFT code's and VASP's sizes differed by over a quarter at 17 of 48 sites of Ni and 12 of 44 of Ir, against 4% of all others."], "caution": "Some of these results are doubtful; see the notes after them.", "values": {"sites": {"Ni": {"Vzz_1e21_V_per_m2": -0.96, "asymmetry": 0.31, "isotope": "61Ni", "quadrupole_coupling_size_MHz": 3.77, "highest_NQR_line_MHz": 1.91}, "Pd1": {"Vzz_1e21_V_per_m2": -0.75, "asymmetry": 0.48, "isotope": "105Pd", "quadrupole_coupling_size_MHz": 11.9, "highest_NQR_line_MHz": 3.44}, "Pd2": {"Vzz_1e21_V_per_m2": 0.69, "asymmetry": 0.07, "isotope": "105Pd", "quadrupole_coupling_size_MHz": 11.0, "highest_NQR_line_MHz": 3.3}, "Pd3": {"Vzz_1e21_V_per_m2": null}, "Cu1": {"Vzz_1e21_V_per_m2": 0.64, "asymmetry": 0.79, "Vzz_axis": "at 49° to its shortest bond (to Ni)", "isotope": "63Cu", "quadrupole_coupling_size_MHz": 3.43, "highest_NQR_line_MHz": 1.88}, "Cu2": {"Vzz_1e21_V_per_m2": -1.05, "asymmetry": 0.32, "Vzz_axis": "towards a neighbouring Pd", "isotope": "63Cu", "quadrupole_coupling_size_MHz": 5.59, "highest_NQR_line_MHz": 2.84}, "Cu3": {"Vzz_1e21_V_per_m2": 0.69, "asymmetry": 0.36, "Vzz_axis": "along its bonds to Cu and Pd", "isotope": "63Cu", "quadrupole_coupling_size_MHz": 3.65, "highest_NQR_line_MHz": 1.86}, "Cu4": {"Vzz_1e21_V_per_m2": -0.6, "asymmetry": 0.5, "Vzz_axis": "at 37° to its shortest bond (to Ni)", "isotope": "63Cu", "quadrupole_coupling_size_MHz": 3.2, "highest_NQR_line_MHz": 1.66}, "Cu5": {"Vzz_1e21_V_per_m2": 0.63, "asymmetry": 0.36, "Vzz_axis": "at 41° to its shortest bond (to Cu)", "isotope": "63Cu", "quadrupole_coupling_size_MHz": 3.35, "highest_NQR_line_MHz": 1.71}, "Cu6": {"Vzz_1e21_V_per_m2": -1.28, "asymmetry": 0.75, "Vzz_axis": "towards a neighbouring Pd", "isotope": "63Cu", "quadrupole_coupling_size_MHz": 6.79, "highest_NQR_line_MHz": 3.71}}}, "structure": {"cell": {"a": 7.06, "b": 4.158, "c": 8.9, "beta": 107.88}, "sites": [["Ni", "2e", 0.0408, 0.25, 0.4189], ["Pd", "2e", 0.236, 0.25, 0.0046], ["Pd", "2e", 0.4452, 0.25, 0.6057], ["Pd", "2e", 0.6485, 0.25, 0.2182], ["Cu", "2e", 0.1245, 0.25, 0.7026], ["Cu", "2e", 0.3223, 0.25, 0.3069], ["Cu", "2e", 0.5469, 0.25, 0.9122], ["Cu", "2e", 0.7635, 0.25, 0.5273], ["Cu", "2e", 0.8442, 0.25, 0.8226], ["Cu", "2e", 0.956, 0.25, 0.1299]], "relaxed_in": "r²SCAN", "starting_structure": "a calculated one from the Alexandria database"}, "ground_state": {"method": "r²SCAN", "program": "our DFT code", "energy_above_hull_meV_per_atom": 39, "magnetic_order": "none"}, "notes_on_the_results": {"notes": ["In 10²¹ V/m², Vzz comes out as −0.45 (asymmetry 0.58) at Pd3. That isn't given as a value, since it changes much with the k-points.", "At Cu1, a coarser mesh of k-points changes the gradient by 9%.", "At Cu2, a coarser mesh of k-points changes the gradient by 6%.", "At Cu3, a coarser mesh of k-points changes the gradient by 8%.", "At Cu4, a coarser mesh of k-points changes the gradient by 9%.", "At Cu5, a coarser mesh of k-points changes the gradient by 7%.", "By Löwdin's projections, Cu2's d orbitals hold 9.79 electrons, and dxy + dx²−y² − (dxz + dyz)/2 − dz² is +0.01, with z along the axis of Vzz; Cu3's d orbitals hold 9.78 electrons, and dxy + dx²−y² − (dxz + dyz)/2 − dz² is 0.00, with z along the axis of Vzz; Cu6's d orbitals hold 9.79 electrons, and dxy + dx²−y² − (dxz + dyz)/2 − dz² is 0.00, with z along the axis of Vzz. These counts move charge from anions to cations, so they compare only between sites with like neighbours, and to about 0.03 electron. A positive imbalance makes Vzz more positive, but uneven p orbitals, which aren't counted, often outweigh it.", "The gradient at Pd1 and Pd2 is what is left of large parts that cancel. In our repeats of gradients over 0.3 × 10²¹ V/m² that passed our other checks, our DFT code's and VASP's sizes differed by over a quarter at 3 of 36 sites of Pd and 12 of 55 of Pt.", "At Ni, Pd1 and Pd2, a coarser mesh of k-points may change the gradient by up to a quarter, or by 0.04 × 10²¹ V/m² where it is small."]}, "run_times": {"this_property": ["Our DFT code, r²SCAN single point with electric field gradients, 2 runs (20 atoms): 53 s (360 k-points) and 1.9 min (770 k-points) on 16 vCPUs (Intel Xeon).", "Our DFT code, r²SCAN single point (20 atoms, 360 k-points): 77 s on 16 vCPUs (Intel Xeon).", "Together these used 65 vCPU-minutes."]}}